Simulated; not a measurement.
{"material": "amorphous ZrO₂", "defect": "interstitial Ca", "method": "These results are calculated by density functional theory, in the hybrid HSE06 unless a key names another functional. The film is modelled by 6 periodic cells, with no surface, which were chosen from 12 for a low energy and a wide gap. First the learned potential PET-MAD-S 1.6 quenched them from the melt at about 70 K/ps, with springs to keep hot anions from pairing. r²SCAN then aged each by keeping whichever of over 100 local disturbances lowered it, and r²SCAN+rVV10 relaxed it to zero stress. Plain r²SCAN then relaxed its atoms once more. Each site is a random hollow of a cell. The film only relaxes about the defect, and isn't melted or annealed with it, so an impurity that was there during growth may be bonded otherwise. The search can move the defect by a bond or more, and to another place at each charge. Our plane-wave PAW DFT code relaxed each charge at fixed volume and spin, first in r²SCAN (500 eV) from distorted starts and from the neighbouring charges' structures, and then in HSE06 (450 eV) from the best of those, at Γ. Spin–orbit coupling and zero-point motion are left out. Charged cells have Kumagai and Oba's correction, and vertical levels that of Gake et al., both in our own code, with the film's dielectric constants from perturbation theory in r²SCAN, at Γ in one to three of its cells.", "known_error": "In our tests, mostly on vacancies, H and main-group guests in oxides and nitrides, a site's thermodynamic level in HSE06 moved by 0.05 eV in VASP at the same structures (root mean square), by 0.2 in a cell four times as large, and by 0.2 with 60% more starts, which moved a mean of six sites by 0.1. Most hardly moved, and a few by 1 eV or more. Those starts moved HSE06's vertical levels by 0.4 eV, and formation energies in both HSE06 and r²SCAN by 0.2, apart from two sites in Si₃N₄. Where we compared them, HSE06's gaps of such cells lay from about 1.5 eV under measured ones (SiO₂ and AlN) to about 1 over (Nb₂O₅), so whether a level near an edge is in a real film's gap isn't settled.", "check_against_measurements": "In HSE06, eleven vertical levels in amorphous oxides were 0.9 eV from measured absorption, photoemission and detrapping energies (root mean square), which misses our bar of 0.6, though an absorption also has the attraction that these leave out. The error in a change was 1.2 eV, against 2.1 for predicting none. HSE06's thermodynamic levels in two silicate glasses failed against redox potentials in melts: under 80% of pairs were in order, and changes were worse than predicting none. A melt compensates each charge and these cells don't, and the errors follow the defect's charge, by about 1 eV for each unit.", "definitions": "A level is the Fermi level at which two relaxed charges are equal in energy, whatever barrier lies between them. A vertical level keeps the atoms of its first charge, and has no attraction between electron and hole. Each method's edges are its own highest filled and lowest empty levels of the same cell with nothing added. They can be tail states, and they and the film's own traps can lie on the miscoordinated atoms that a fast quench leaves. U is the level at which a charge gains an electron less that at which it loses one. It is given only at sites where every carrier is on or beside the defect, and the spin on the Ca changes in both steps with no bond between anions made or broken, so its mean needn't be the difference of the mean levels. A carrier counts as spread if under about half of it lies in a sphere of 15 atoms' volume. So small a cell can't hold a shallow, hydrogen-like state. A state with no unpaired electron is spin-restricted. Each method has its own state of each charge, which is the lowest that it found, except that one with a spread carrier has to be 0.7 eV lower to count, and one with a carrier trapped elsewhere 0.5 eV. Charges that weren't tried can be lower, as the film itself can trap further carriers. A bond is any contact within 0.45 Å of the covalent radii's sum that no third atom bridges at over 80°. Formation energies have the Fermi level at the method's own valence edge, and exchange atoms with fcc Ca. They leave out what the glass itself gained, where undoing the defect shows a gain. If the Ca held all the change, its formal valence would be the charge. An atom's spin or share is that in its Voronoi cell.", "charges_tried": ["+2", "+1", "0"], "site": "3 of 6", "place_angstrom": [2.12, 6.93, 8.31], "the_host_cells_atoms_by_number_of_bonds_in_r2scan": {"O": {"2": 2, "3": 44, "4": 26}, "Zr": {"5": 1, "6": 14, "7": 17, "8": 4}}, "structure_before_relaxing_made_from_the_r2scan_host": {"lattice_angstrom": [[10.934, -0.122, 0.162], [-0.114, 11.28, 0.072], [0.161, 0.07, 10.862]], "positions_angstrom": {"O1": [3.13, 9.31, 3.2], "O2": [2.6, 5.38, 9.8], "O3": [5.47, 4.79, 5.38], "O4": [10.8, 6.61, 10.31], "O5": [4.55, 7.03, 3.26], "O6": [2.62, 10.76, 8.12], "O7": [4.6, 0.75, 9.43], "O8": [3.43, 4.46, 2.07], "O9": [6.38, 7.21, 7.99], "O10": [10.29, 1.44, 11.53], "O11": [7.09, 6.42, 3.68], "O12": [6.81, 1.28, 4.74], "O13": [9.45, -0.11, 6.65], "O14": [0.7, 9.49, 3.93], "O15": [7.52, 9.7, 7.96], "O16": [8.4, 7.69, 9.93], "O17": [2.09, 2.19, 8.44], "O18": [2.09, 0.56, 2.9], "O19": [9.95, 2.79, 7.47], "O20": [8.09, 10.7, 4.19], "O21": [4.83, 9.09, 8.9], "O22": [7.8, 10.85, 10.19], "O23": [1.36, 7.56, 6.01], "O24": [4.35, 2.72, 0.36], "O25": [3.5, 4.63, 7.32], "O26": [9.49, 7.07, 3.08], "O27": [10.01, 9.75, 10.71], "O28": [7.24, 2.45, 10.12], "O29": [2.85, 8.97, 0.73], "O30": [9.56, 6.37, 6.43], "O31": [8.59, 5.69, 1.14], "O32": [11.3, 3.45, 9.98], "O33": [6.01, 9.33, 2.89], "O34": [0.92, 5.54, 1.14], "O35": [10.4, 11.09, 2.65], "O36": [4.42, 11.37, 4.52], "O37": [10.81, 5.21, 4.39], "O38": [1.76, 3.09, 3.58], "O39": [4.76, 0.81, 1.92], "O40": [8.69, 3.93, 5.16], "O41": [4.44, 7.04, 6.27], "O42": [0.84, 10.7, 6.16], "O43": [-0.87, 3.77, 2.12], "O44": [10.79, 1.36, 4.8], "O45": [3.03, 5.32, 4.55], "O46": [4.48, 3.01, 3.83], "O47": [6.97, 3.86, 3.37], "O48": [7.43, 1.69, 7.17], "O49": [7.08, 4.29, 7.31], "O50": [3.61, 6.7, 0.73], "O51": [1.58, 7.08, 3.39], "O52": [0.49, 8.33, 1.2], "O53": [8.52, -2.15, 1.88], "O54": [2.6, 1.38, 5.91], "O55": [9.32, 8.7, 5.12], "O56": [7.27, 0.68, 1.59], "O57": [3.28, 9.25, 5.98], "O58": [-0.09, 0.63, 8.6], "O59": [2.0, -0.06, 10.96], "O60": [5.85, 5.12, 1.22], "O61": [8.75, 4.98, 9.45], "O62": [4.89, 2.57, 6.55], "O63": [2.16, 8.43, 9.18], "O64": [5.61, 5.13, 9.49], "O65": [1.75, 2.48, 11.95], "O66": [5.15, 10.12, 0.27], "O67": [11.18, 5.35, 8.0], "O68": [6.61, 9.12, 5.47], "O69": [5.36, 10.92, 7.0], "O70": [6.27, 7.72, 11.27], "O71": [10.48, 8.63, 8.12], "O72": [1.26, 3.57, 6.27], "Zr73": [6.75, 3.14, 5.47], "Zr74": [9.7, 6.71, 8.46], "Zr75": [10.09, 10.6, 4.74], "Zr76": [8.11, 3.04, 8.47], "Zr77": [9.52, 7.8, 0.93], "Zr78": [0.22, 1.96, 2.57], "Zr79": [1.01, 1.56, 10.16], "Zr80": [1.61, 5.07, 3.0], "Zr81": [6.15, 0.06, 3.25], "Zr82": [8.96, -0.27, 1.03], "Zr83": [0.53, 1.47, 6.7], "Zr84": [10.26, 4.59, 0.39], "Zr85": [1.49, 9.95, 1.99], "Zr86": [1.77, 4.26, 8.33], "Zr87": [3.31, 3.48, 5.48], "Zr88": [4.24, 4.82, 10.97], "Zr89": [5.41, 5.53, 7.36], "Zr90": [6.99, 5.89, -0.26], "Zr91": [7.69, 8.39, 3.82], "Zr92": [8.64, 5.02, 3.35], "Zr93": [4.13, 0.97, 7.46], "Zr94": [3.44, 10.21, 9.93], "Zr95": [5.26, 5.06, 3.3], "Zr96": [5.36, 8.72, 6.94], "Zr97": [4.59, 8.38, 1.72], "Zr98": [3.38, 2.28, 2.22], "Zr99": [1.96, 7.23, 10.82], "Zr100": [10.34, 4.45, 6.24], "Zr101": [7.32, 11.15, 6.26], "Zr102": [2.62, 10.86, 4.73], "Zr103": [10.79, 7.36, 4.73], "Zr104": [9.37, 10.25, 8.75], "Zr105": [3.12, 7.51, 4.69], "Zr106": [1.57, 9.12, 7.35], "Zr107": [6.62, 9.15, 9.83], "Zr108": [5.93, 1.19, 10.98], "Ca109": [2.12, 6.93, 8.31]}}, "gap_in_hse06_ev": 5.15, "gap_in_r2scan_ev": 3.99, "levels": [{"charges": "+2/+1", "above_valence_edge_in_hse06_ev": 4.33, "below_conduction_edge_in_hse06_ev": 0.82, "above_valence_edge_in_r2scan_ev": 3.44, "notes_on_hse06": ["Here the spin changes on the atoms beside the Ca, and hardly on the Ca itself."]}, {"charges": "+1/0", "above_valence_edge_in_hse06_ev": 4.36, "below_conduction_edge_in_hse06_ev": 0.78, "above_valence_edge_in_r2scan_ev": 3.57, "notes_on_hse06": ["Here a carrier lies mainly on the film's atoms beyond the defect's first neighbours at charge 0, in a trap that the film has anyway or that the defect made."]}], "vertical_levels": [{"from_charge": "+1", "to_charge": "+2", "above_valence_edge_in_hse06_ev": 3.41, "below_conduction_edge_in_hse06_ev": 1.74}], "states_in_hse06": [{"charge": "+2", "unpaired_electrons": 0, "lowest_of_the_charges_tried_at_fermi_levels": "below 4.33 eV", "formation_energy_in_r2scan_ev": -6.49, "correction_included_in_hse06_ev": 0.74, "bonds_of_the_added_Ca": "O at 2.24, O at 2.24, O at 2.26, O at 2.27, O at 2.37, O at 2.44 Å", "unpaired_electrons_tried_in_either_method": [0], "starts": {"HSE06": 1, "r²SCAN": 7}, "largest_force_ev_per_angstrom": 0.015, "relaxed_positions_of_atoms_that_moved_over_0.15_angstrom": {"O9": [6.43, 7.19, 7.8], "O41": [4.32, 7.06, 6.37], "O67": [11.34, 5.37, 8.0], "Zr86": [1.72, 4.02, 8.41], "Zr106": [1.46, 9.34, 7.33], "Ca109": [2.57, 6.63, 7.7]}}, {"charge": "+1", "unpaired_electrons": 1, "carriers": "on or beside the defect", "lowest_of_the_charges_tried_at_fermi_levels": "above 4.33 eV and below 4.36 eV", "formation_energy_in_r2scan_ev": -3.05, "correction_included_in_hse06_ev": 0.31, "bonds_of_the_added_Ca": "O at 2.25, O at 2.28, O at 2.29, O at 2.29, O at 2.39, O at 2.45 Å", "atoms_with_most_spin": [{"atom": "Zr106", "spin": 0.53, "from_the_added_atom_angstrom": 2.9, "bonds": "O at 2.02, O at 2.12, O at 2.15, O at 2.19, O at 2.20, O at 2.37 Å"}], "other_minima": [{"uncorrected_energy_over_this_in_hse06_ev": -0.12, "unpaired_electrons": 1, "carriers": "some trapped elsewhere in the film"}], "unpaired_electrons_tried_in_either_method": [1], "starts": {"HSE06": 2, "r²SCAN": 12}, "largest_force_ev_per_angstrom": 0.031, "relaxed_positions_of_atoms_that_moved_over_0.15_angstrom": {"O9": [6.39, 7.21, 7.81], "O41": [4.3, 7.04, 6.35], "O42": [0.83, 10.82, 5.99], "O67": [11.34, 5.39, 8.0], "Zr86": [1.73, 4.04, 8.4], "Zr106": [1.46, 9.34, 7.36], "Ca109": [2.55, 6.7, 7.72]}}, {"charge": "0", "unpaired_electrons": 2, "carriers": "some trapped elsewhere in the film", "lowest_of_the_charges_tried_at_fermi_levels": "above 4.36 eV", "formation_energy_in_r2scan_ev": 0.52, "bonds_of_the_added_Ca": "O at 2.25, O at 2.28, O at 2.28, O at 2.29, O at 2.40, O at 2.41 Å", "atoms_with_most_spin": [{"atom": "Zr106", "spin": 0.54, "from_the_added_atom_angstrom": 2.9, "bonds": "O at 2.03, O at 2.12, O at 2.13, O at 2.19, O at 2.20, O at 2.42 Å"}, {"atom": "Zr100", "spin": 0.32, "from_the_added_atom_angstrom": 4.1, "bonds": "O at 2.06, O at 2.08, O at 2.11, O at 2.13, O at 2.18, O at 2.19 Å"}, {"atom": "Zr74", "spin": 0.27, "from_the_added_atom_angstrom": 3.8, "bonds": "O at 2.08, O at 2.11, O at 2.16, O at 2.18, O at 2.23, O at 2.24 Å"}], "other_minima": [{"uncorrected_energy_over_this_in_hse06_ev": 0.01, "unpaired_electrons": 0}], "unpaired_electrons_tried_in_either_method": [0, 2], "starts": {"HSE06": 2, "r²SCAN": 30}, "largest_force_ev_per_angstrom": 0.017, "relaxed_positions_of_atoms_that_moved_over_0.15_angstrom": {"O9": [6.43, 7.21, 7.79], "O17": [2.15, 2.08, 8.52], "O30": [9.75, 6.47, 6.39], "O41": [4.31, 7.05, 6.36], "O42": [0.84, 10.81, 5.99], "O61": [8.78, 4.9, 9.62], "O67": [11.39, 5.41, 8.01], "Zr86": [1.73, 4.03, 8.4], "Zr106": [1.43, 9.33, 7.38], "Ca109": [2.56, 6.71, 7.73]}}]}